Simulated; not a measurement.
{"formula": "SrRu2O8", "space_group": "R-3", "property": "vacancy", "of": {"defect": "O vacancy", "site": ["O", "18f", 0.0586, 0.2556, 0.6119], "charge": 0}, "method": {"name": "r²SCAN supercell, relaxed in a fixed cell", "program": "dft", "known_error": "In 25 pure metals the vacancy's energy was 0.3 eV from the measured one on average and up to 1.1 eV off, and O's in twelve oxides 0.8 eV and up to 1.9; no alloy or metallic compound was checked, and of magnetic compounds only two oxides, whose O vacancies were 0.3 and 0.9 eV too high."}, "notes": ["It is in a ferromagnetic supercell of 88 atoms that repeats every 11.6 Å.", "An element's sites are numbered in the order in which the structure lists them.", "The remaining notes are on the crystal's structure and ground state.", "Without a U, r²SCAN can turn an insulating oxide or halide with moments into a metal.", "r²SCAN can give a metal moments that are too large, or that the real one lacks, and can choose the wrong order."], "caution": "Some of these results are doubtful; see the notes after them.", "values": {"formation_energy_with_its_atom_put_in_its_element_eV": 0.91, "element_as": "O₂ molecules", "change_of_net_moment_muB": 2.0}, "structure": {"cell": {"a": 6.955, "c": 12.511}, "sites": [["Sr", "3a", 0, 0, 0], ["Ru", "6c", 0, 0, 0.3394], ["O", "6c", 0, 0, 0.202], ["O", "18f", 0.0586, 0.2556, 0.6119]], "relaxed_in": "r²SCAN", "starting_structure": "a calculated one from the Alexandria database"}, "ground_state": {"method": "r²SCAN", "program": "dft", "energy_above_hull_meV_per_atom": 84, "magnetic_order": "ferromagnetic"}, "notes_on_the_results": {"notes": ["Of the sites that DFT relaxed, the cheapest is O2.", "The atom was taken from O2, but on relaxing, a neighbour on O2 moves into its place.", "A learned potential (PET-OMat) gave DFT its first guesses. It also pushed the atoms around this vacancy to look for other minima, and the lowest that it reached in that way led DFT to the form that counts. Such a search can miss a still lower one. Also relaxed: another O2 from its first guess, whose vacancy moves to a neighbouring O2 site, 0.04 eV higher; a third O2, 1.11 eV higher (its largest move is O's 0.33 Å); a fourth O2, 1.11 eV higher (its largest move is O's 0.33 Å); a further O2, 1.11 eV higher; a further O2, 1.11 eV higher; O2 from the undistorted crystal, 1.11 eV higher; another O2 from the undistorted crystal, 1.12 eV higher; O1, 1.15 eV higher; another O1, 1.15 eV higher. Part of that comparison is only on the relaxation's coarser k-points.", "The crystal lies above a mixture that has elemental O, so O's chemical potential in it may be above the element's, which would raise the energy by as much.", "The remaining notes are on the crystal's structure and ground state.", "The crystal's relaxation began in space group C2/c with 22 atoms in the primitive cell, and didn't keep that symmetry, though it ended within 0.03 Å of some that it had lacked.", "The ground state leaves out spin–orbit coupling, which is strong on Ru, and can change or remove the moments, and with them the order and any gap."]}, "run_times": {"this_property": ["The learned potential PET-OMat, relaxations of a supercell with a vacancy (87 atoms, 8 defect positions): 7.2 min on 16 vCPUs (Intel Xeon).", "r²SCAN relaxation in a fixed cell, 19 runs (12 k-points, spin-polarised): from 3.7 min (87 atoms, 8 steps) to 14 min (87 atoms, 13 steps) on 16 vCPUs, summing to 2.7 h.", "r²SCAN relaxation in a fixed cell (87 atoms, 12 k-points, spin-polarised, 8 steps): 15 s on one H100 GPU.", "r²SCAN single point, 12 runs (spin-polarised): from 76 s to 7.0 min (both of those: 87 atoms, 12 k-points) on 16 vCPUs, summing to 46 min.", "r²SCAN single point (44 atoms, 24 k-points, spin-polarised): 59 s on 4 vCPUs (Intel Xeon 6975P-C).", "r²SCAN single point, 2 runs (87 atoms, 5×5×5 k-mesh, spin-polarised): 17 to 20 min each on 32 vCPUs (Intel Xeon).", "Together these used 77 vCPU-hours and 15 s of an H100.", "Its runs, timed or not, include those on the perfect crystal, but not any shared ones behind its element's energy."]}}